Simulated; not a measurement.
{"formula": "Hf3Ga4", "space_group": "Cmcm", "property": "Bader charges", "method": {"name": "r²SCAN, with Bader's analysis of the density", "program": "our DFT code", "known_error": "In our tests on over 100 crystals, our DFT code's and VASP's mean charges of an element differed by 0.01 e in the median, and by about 0.3 e at most, in perchlorates, where our DFT code's match a calculation with all the electrons."}, "notes": ["Sites are numbered by element in the order of the structure's list, and are given only where an element's atoms differ by 0.05 e or more.", "A Bader charge is not an oxidation state: in a salt it's usually smaller, and in an alloy it also counts how the atoms share the space.", "Our own script averages the atoms' charges, and gives any maximum of the density on a bond between two like atoms of a non-metal or metalloid to those atoms.", "Electrons between the atoms, as in an electride, count as an atom's unless the density has a maximum there.", "The values leave out spin–orbit coupling."], "structure": {"cell": {"a": 3.838, "b": 9.97, "c": 13.064}, "sites": [["Hf", "4c", 0, 0.0148, 0.25], ["Hf", "8f", 0, 0.3027, 0.1], ["Ga", "4a", 0, 0, 0], ["Ga", "4c", 0, 0.7455, 0.25], ["Ga", "8f", 0, 0.4077, 0.6042]], "relaxed_in": "r²SCAN", "starting_structure": "a calculated one from the Alexandria database"}, "values": {"mean_charges_e": {"Hf": 1.34, "Ga": -1.01}, "charges_of_unlike_sites_e": {"Ga1": -0.46, "Ga2": -1.19, "Ga3": -1.19}, "mean_basin_volumes_Å3": {"Hf": 16.1, "Ga": 19.2}}, "ground_state": {"method": "r²SCAN", "program": "our DFT code", "energy_above_hull_meV_per_atom": 51, "magnetic_order": "none"}, "run_times": {"this_property": ["Our DFT code, r²SCAN single point with Bader charges (14 atoms, 450 k-points): 37 s on 16 vCPUs (Intel Xeon)."]}}